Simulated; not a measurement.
{"formula": "MgZnO2", "space_group": "Pmc2_1", "property": "a dopant's or impurity's charge states, levels and formation energy", "of": {"defect": "Al on Mg's site"}, "series": ["Guests on Mg's site in MgZnO2 (Pmc2_1)", "Al on Mg's site in different crystals"], "results": {"r²SCAN": {"method": {"name": "r²SCAN supercell at one k-point, searched from several starting structures in PBEsol, corrected for its size, and set against HSE06's band edges, with the energies of the states that are stable or nearly so from a larger supercell of 160 atoms", "program": "VASP 6.6.1 for the supercells and the alignment of the band edges, and our DFT code for the host's permittivities, gap in HSE06 and competing phases, with our own scripts for the search, the relaxations and the size correction", "known_error": "As it's run here, 16 levels of single donors were 0.12 eV from measured ones on average, or 39% of their mean depth. It gave no value for 4 more, which may be the harder ones. The tests of the method as it's run here weren't blind: the calculation, and our rules for which values count, were refined after results on those cases had been seen, though nothing was fitted to them. With earlier builds and no larger supercell, a blind test missed our pass mark on 20 donors, whose depths were 0.15 eV from measured ones on average (75% of the mean depth). Formation energies were checked only for 8 interstitial 3d metals in Si, and were 0.43 eV (16%) from measured ones on average, and mostly too low.", "formation_energies": "They are VASP's, all lowered by 0.06 eV, which is our DFT code's difference from it on single points at a charge of +1, each with its own elements. That is because VASP's PAW files here are lighter."}, "values": {"host_band_gap_in_HSE06_eV": 3.87, "stable_charges": [1, 0], "further_charges_may_be_stable": true, "transition_levels": [{"charges": "+1/0", "rests_on": "a hydrogen-like model with r²SCAN's band mass", "above_valence_band_eV": 3.78, "below_conduction_band_eV": 0.08, "kind": "shallow donor"}], "formation_energy_with_fermi_level_at_valence_band_top_eV": {"+1": -3.09, "0": 0.69}, "formation_energy_with_fermi_level_in_mid_gap_eV": -1.16, "growth_for_these_energies": {"favours_the_defect": "most", "chemical_potentials_from_elements_at_0_K_eV": {"Al": -3.57, "Mg": -2.66}, "in_equilibrium_with": ["the phases into which the crystal would decompose, in its place", "elemental Zn", "solid ZnO from the Materials Project", "solid ZnAl₂O₄ from the Materials Project", "solid MgO from the Materials Project"]}}, "bader_charges": {"method": "Bader's partition of r²SCAN's density in our DFT code, on VASP's structures and spins, in units of e. They are usually much smaller than formal charges.", "by_the_cell's_charge": {"+1": {"guest": 2.56, "atom_that_it_replaces": 1.74, "nearest_neighbours": [{"element": "O", "count": 4, "mean_charge": -1.56, "in_the_perfect_crystal": -1.5}]}}}, "second_code": {"method": "Our DFT code repeated the stable states in r²SCAN as single points on VASP's structures and spins, with its own PAW files and its own energies of the elements. It then searched each for a lower electronic state, with the spin free and the atoms held. The structures, the band edges, any change in a larger supercell and any hydrogen-like estimate are taken from the first calculation, so those aren't checked.", "formation_energy_from_the_elements_in_mid_gap": {"VASP_eV": -2.0, "dft_eV": -2.06, "difference_as_percent": -3.2}, "search_by_charge": {"+1": "It found no state more than 0.05 eV lower."}}}, "HSE06": {"method": {"name": "HSE06 supercell at one k-point, with the atoms relaxed from where r²SCAN left them after a search in PBEsol, and corrected for its size, with r²SCAN's changes of energy in a larger supercell of 160 atoms", "program": "Our DFT code, after the semilocal runs in VASP 6.6.1, with our own scripts for the search, the relaxations and the size correction", "known_error": "As it's run here, 19 levels of single donors were 0.10 eV from measured ones on average, or 32% of their mean depth. It gave no value for 1 more, which may be the harder ones. The tests of the method as it's run here weren't blind: the calculation, and our rules for which values count, were refined after results on those cases had been seen, though nothing was fitted to them. With an earlier build of VASP, no larger supercell and the atoms held, a blind test missed our pass mark on 20 donors, whose depths were 0.13 eV from measured ones on average (59% of the mean depth)."}, "values": {"host_band_gap_eV": 3.87, "stable_charges": [1, 0], "further_charges_may_be_stable": true, "transition_levels": [{"charges": "+1/0", "rests_on": "a hydrogen-like model with r²SCAN's band mass", "above_valence_band_eV": 3.78, "below_conduction_band_eV": 0.08, "kind": "shallow donor"}]}}, "DD-RSH-CAM": {"method": {"name": "DD-RSH-CAM supercell at one k-point, with the atoms relaxed from where r²SCAN left them after a search in PBEsol, and corrected for its size, with r²SCAN's changes of energy in a larger supercell of 160 atoms", "program": "Our DFT code, after the semilocal runs in VASP 6.6.1, with our own scripts for the search, the relaxations and the size correction", "known_error": "As it's run here, 20 levels of single donors were 0.15 eV from measured ones on average, or 50% of their mean depth, and mostly too deep. The tests of the method as it's run here weren't blind: the calculation, and our rules for which values count, were refined after results on those cases had been seen, though nothing was fitted to them. With an earlier build of VASP, no larger supercell and the atoms held, a blind test missed our pass mark on 17 donors, whose depths were 0.19 eV from measured ones on average (79% of the mean depth)."}, "values": {"host_band_gap_eV": 5.73, "stable_charges": [1, 0], "further_charges_may_be_stable": true, "transition_levels": [{"charges": "+1/0", "rests_on": "a hydrogen-like model with r²SCAN's band mass", "above_valence_band_eV": 5.65, "below_conduction_band_eV": 0.08, "kind": "shallow donor"}]}}}, "agreement": "The functionals r²SCAN, HSE06 and DD-RSH-CAM agree that this defect can turn positive (a donor level), and that it is stable at a charge of +1 and 0. A level counts here however deep it is, and needn't dope the crystal. Further charges may be stable in each. The one level that can be compared is (+1/0): r²SCAN, HSE06 and DD-RSH-CAM make it shallow by the same hydrogen-like model, and differ by 1% of the gap. These results aren't independent: the hybrids start from r²SCAN's structures and spins, or from each other's, and try no other charge, and r²SCAN takes HSE06's band edges.", "formation_energy_from_the_elements_in_mid_gap": {"about": "The guest comes from its element at 0 K, and any atom that it replaces returns to its own, so no compound limits their chemical potentials. The Fermi level is in the middle of HSE06's gap, and each method has its own lowest charge there. The elements have r²SCAN's structures and magnetic orders in each method, but for weak moments and moves worth under 0.05 eV, and any change that r²SCAN found in a larger supercell is added in each. Unless it's noted otherwise, the r²SCAN and rev-vdW-DF2 values are VASP's, shifted by our DFT code's difference from it on single points in r²SCAN. The HSE06 value comes from the same code and supercells as its levels, with no dispersion forces. The rev-vdW-DF2 value comes from single points in VASP on r²SCAN's structures and spins, at each charge within 0.5 eV of the lowest in r²SCAN. HSE06's and rev-vdW-DF2's formation energies haven't been checked against measurements.", "r²SCAN": {"program": "VASP, shifted towards our DFT code", "charge": 1, "energy_eV": -2.06}, "HSE06": {"program": "our DFT code", "charge": 1, "energy_eV": -2.14, "by_charge_with_fermi_level_at_valence_band_top_eV": {"+1": -4.07}}, "rev-vdW-DF2": {"program": "VASP, shifted towards our DFT code", "charge": 1, "energy_eV": -2.0}, "agreement": {"on_the_sign": "they agree", "spread_eV": 0.14, "spread_as_percent_of_the_mean_size": 7}}, "explaining_quantities": {"about": "These are for the first supercell, and the charges that came out stable, except those whose energy is only an estimate. Each functional relaxes from the last one's structure, and stops once it's predicted to gain under 8 meV more (16 in r²SCAN, after its first step), so distances may be a few hundredths of an Å off its own minimum, or still the last one's. One k-point can split bonds that should be equal, by as much as 6% for a soft centre in a narrow gap, and so a splitting of that size doesn't show a real distortion. A guest's move off its site may be false too. Orbitals are Kohn–Sham ones at the supercell's one k-point, which misses the band edges, and count from that functional's own valence-band top with no correction for the cell's charge, so they aren't transition levels. The nearest atoms needn't all be bonded.", "host_band_edges_on_r²SCAN's_structure_with_the_mean_potentials_aligned": {"r²SCAN": {"valence_band_top_eV": 0.0, "conduction_band_bottom_eV": 2.66}, "HSE06": {"valence_band_top_eV": -0.92, "conduction_band_bottom_eV": 2.95}}, "host_static_permittivity_in_r²SCAN_principal_values": [6.5, 6.9, 7.7], "r²SCAN": {"moments_and_shares": "within VASP's atomic spheres", "nearest_atoms_of_the_replaced_atom_Å": {"O": [1.96, 1.96, 1.97, 1.97]}, "by_charge": {"+1": {"no_atom_moved_in_this_functional": true, "nearest_atoms_Å": {"O": [1.79, 1.79, 1.8, 1.8]}, "guest_off_its_site_Å": 0.01, "largest_move_of_a_host_atom_Å": 0.18, "the_cell's_moment_μB": 0, "highest_filled_orbital": {"eV": -0.13, "percent_on_the_guest": 0}, "lowest_empty_orbital": {"eV": 3.38, "percent_on_the_guest": 1}}}}, "HSE06": {"moments_and_shares": "Hirshfeld's and Voronoi's, in our DFT code", "nearest_atoms_of_the_replaced_atom_Å": {"O": [1.96, 1.96, 1.97, 1.98]}, "by_charge": {"+1": {"nearest_atoms_Å": {"O": [1.79, 1.79, 1.79, 1.79]}, "guest_off_its_site_Å": 0.02, "largest_move_of_a_host_atom_Å": 0.19, "the_cell's_moment_μB": 0, "highest_filled_orbital": {"eV": -0.12, "percent_on_the_guest": 0}, "lowest_empty_orbital": {"eV": 4.61, "percent_on_the_guest": 1}}}}, "DD-RSH-CAM": {"moments_and_shares": "Hirshfeld's and Voronoi's, in our DFT code", "nearest_atoms_of_the_replaced_atom_Å": {"O": [1.96, 1.96, 1.96, 1.97]}, "by_charge": {"+1": {"nearest_atoms_Å": {"O": [1.78, 1.78, 1.78, 1.78]}, "guest_off_its_site_Å": 0.02, "largest_move_of_a_host_atom_Å": 0.19, "the_cell's_moment_μB": 0, "highest_filled_orbital": {"eV": -0.15, "percent_on_the_guest": 0}, "lowest_empty_orbital": {"eV": 6.5, "percent_on_the_guest": 1}}}}}, "structure": {"host": {"relaxed_in": "r²SCAN", "relaxed_by": "our DFT code", "cell": {"a": 3.265, "b": 5.614, "c": 5.153}, "sites": [["Mg", "2a", 0, 0.1706, 0], ["Zn", "2b", 0.5, 0.333, 0.5002], ["O", "2a", 0, 0.1638, 0.6163], ["O", "2b", 0.5, 0.3324, 0.1146]], "starting_structure": "an ordered model of a disordered alloy, made by putting other elements into a structure from the Materials Project or the Crystallography Open Database and relaxing it with the learned potential PET-OMat"}, "defect_in_r²SCAN": {"supercell_vectors_Å": [[-6.529, 5.614, 5.153], [-6.529, 5.614, -5.153], [-6.529, -5.614, 5.153]], "the_16_nearest_atoms_from_the_guest_by_charge_Å": {"+1": [["O", 1.49, 0.82, 0.55], ["O", -1.5, 0.82, 0.54], ["O", -0.01, -1.71, 0.56], ["O", -0.01, -0.04, -1.8], ["O", 0.0, -0.04, 3.18], ["Zn", 1.64, 0.92, -2.56], ["Mg", -0.01, -1.91, -2.56], ["Zn", -1.66, 0.92, -2.57], ["Zn", 1.62, 0.91, 2.61], ["Zn", -1.63, 0.9, 2.6], ["Mg", -0.01, -1.9, 2.58], ["Zn", 1.61, 2.8, 0.01], ["Zn", -1.62, 2.8, 0.01], ["Mg", 3.25, 0.0, 0.01], ["Mg", -3.26, 0.0, 0.01], ["Zn", 1.65, -2.81, 0.0]]}}}, "notes": {"on all the methods": ["Charges from +1 to −1 were calculated, in a supercell of 64 atoms whose images lie 10.0 Å apart. There, at one mean-value k-point, away from Γ, VASP relaxed 16 defect structures with PBEsol, and then, with r²SCAN, the best at each charge that the defect held. A relaxation stops, often at its first step in the second functional, once it is predicted to gain under 4 meV more in the first or 8 meV in the second (16 after its first step), and that gain is counted. One that runs out of steps may have up to 50 meV left. The size correction (after Kumagai and Oba) uses a static permittivity of 6.5 to 7.7 by axis. Of the structures in PBEsol, 4 began from random distortions, at a charge of +1. Where PBEsol left other forms near the best there, the lowest few were relaxed in r²SCAN too. That stage found no clearly lower state that is counted.", "At a charge of −1 the extra electrons spread widely from each of the search's usual starting structures that settled in PBEsol, whose conduction band lies too low. So four distorted starting structures were relaxed again at a k-point where that band lies 1.02 eV higher. None gave a settled structure with those electrons localised in the gap. A DX centre isn't ruled out.", "Only the nearest neighbours are listed, so longer bonds may be left out.", "Every value leaves out spin–orbit coupling, which in r²SCAN hardly changes the host's gap.", "The host was relaxed with its symmetry kept. On a coarser k-mesh that both codes took, VASP's gap with the supercell's PAW files differs from our DFT code's in HSE06 by −0.040 eV (−1.0%), and in DD-RSH-CAM by −0.059 eV (−1.0%). The conduction-band bottom is set by our DFT code's gap, so depths below it from VASP's cells would change by as much against VASP's own.", "DD-RSH-CAM's share of exact exchange comes from the electronic permittivity in r²SCAN, and wasn't made self-consistent. Fitted to the screening in the random-phase approximation on r²SCAN's bands, its inverse range is 1.39 Å⁻¹.", "The search can still miss a lower structure. In 91 settled defects of a random sample, twelve further random starting structures at each charge that they held lowered the least energy at some Fermi level by over 0.1 eV in 11, in r²SCAN's first supercell. The median of those falls was 0.4 eV (17% of the gap), and the largest 1.9 eV. Counting unstable charges too, 27 of 424 states fell by over 0.1 eV. This record's values include no such further random structures.", "To scale any error here, 0.1 eV is 2.6% of this crystal's gap in HSE06. The tests and other runs of ours that the methods' notes cite mostly used earlier builds of the programs."], "on r²SCAN": ["Aligned by the mean electrostatic potential, HSE06's valence-band top lies 0.92 eV below r²SCAN's, and its conduction-band bottom 0.29 eV above r²SCAN's, whose gap is 2.66 eV with the supercell's settings. Unless it is said below, a deep level stays put while those edges move, so its depth changes by that edge's shift.", "With r²SCAN, VASP also relaxed the states that are stable or nearly so in a larger supercell, of 160 atoms whose images lie 13.1 Å apart, and corrected them likewise. That changed their energies by −0.01 eV at +1. The results include those changes, while the structures are the first cell's. Any other charge takes the change of the nearest one that was repeated. Counting from the valence-band top, the first cell alone gave (+1/0) shallow, about 0.084 eV from the conduction-band bottom by a hydrogen-like model.", "The level (+1/0) is shallow: no deeper state of its electron was found by a search that began in PBEsol, and a hydrogen-like model with a calculated band mass of 0.3 free-electron masses binds it by roughly 0.084 eV.", "At a charge of +1, it has 4 O at 1.79 Å, where Mg had 4 O at 1.97 Å.", "These energies put the crystal 51 meV per atom above its competing phases of other formulas, so it is taken as level with them, which narrows the chemical potentials' range or fixes them.", "O₂ is taken as no richer than at 1000 K and 1 bar, and all else is at 0 K. With the Fermi level less than 3.09 eV above the valence-band top its energy is below zero, so it would form until it had pushed the Fermi level back. No growth is in equilibrium with so unstable a crystal. ", "HSE06 often makes so wide a gap too narrow, by a few tenths of an eV or, in the widest, by over 2 eV, so levels may lie further from one edge or both than is given, and one just inside the true gap may be missed. The edges' error also passes into the formation energies of charged states, and of those with a shallow or localised carrier.", "The chemical potentials rest on energies at 0 K in r²SCAN, by our DFT code, of the elements, the host and any competing phases, each relaxed within its symmetry and searched for lower magnetic states in small cells. Those phases were picked from lists of known and predicted crystals by earlier calculations and learned potentials' estimates, so one may have been missed. Unmeasured cells that seem to be only the host with a little of the guest weren't counted."], "on HSE06": ["Our DFT code then relaxed the perfect cell and two of the defect's structures in HSE06, on the same lattice. The perfect cell's atoms moved by up to 0.01 Å, which gained 0.01 eV, and the defect's structures were given the same moves beforehand. The valence-band top and the gap of 3.87 eV are HSE06's by our DFT code for the crystal's own cell, whose atoms were relaxed likewise, but on a k-mesh and with its symmetry kept. That hardly changed the gap.", "At each structure's end our DFT code searched for a lower electronic state, with the net spin free. The atoms were held in that search, so it can miss a state that is lower only once they have moved. For the states that count it found none more than 0.03 eV lower.", "With r²SCAN, VASP also relaxed the states that are stable or nearly so in a larger supercell, of 160 atoms whose images lie 13.1 Å apart, and corrected them likewise. That changed their energies by −0.01 eV at +1. HSE06 wasn't run in that cell, and its energies at those charges are given the same changes. Any other charge takes the change of the nearest one that was repeated.", "As the Fermi level rises through the gap, the defect's charge goes from +1 to 0. (+1/0) is shallow: no deeper state of its electron was found, and a hydrogen-like model with a calculated band mass of 0.3 free-electron masses binds it by roughly 0.084 eV. No negative state was found to be stable in the gap.", "Counting from the valence-band top, the study from r²SCAN's energies, in the same gap, has (+1/0) shallow, about 0.084 eV from the conduction-band bottom by a hydrogen-like model.", "At a charge of +1, it has 4 O at 1.79 Å, where Mg had 4 O at 1.97 Å.", "In HSE06 some of the charge is in a band at a charge of 0, so that state is left out.", "The defect's own relaxation in HSE06 gained 0.01 eV at +1.", "These further numbers aren't settled. A state at a charge of 0 isn't counted, since some of the charge is in a band. If it is counted, then by HSE06's own states, at +1 and 0, (+1/0) lies 0.35 eV inside the conduction band. The energy of so spread an electron depends on the cell. At its one k-point, the perfect crystal's lowest empty level lies 0.88 eV above the conduction-band bottom, and the electron gains up to 0.17 eV by exchange with itself.", "A shallow level's depth isn't the hybrid's own, since the model takes the mass and permittivity that the study in r²SCAN used. HSE06 often makes so wide a gap too narrow, by a few tenths of an eV or, in the widest, by over 2 eV, so levels may lie further from one edge or both than is given, and one just inside the true gap may be missed."], "on DD-RSH-CAM": ["Our DFT code then relaxed the perfect cell and two of the defect's structures in DD-RSH-CAM, on the same lattice. The perfect cell's atoms moved by up to 0.01 Å, which gained 0.01 eV, and the defect's structures were given the same moves beforehand. The valence-band top and the gap of 5.73 eV are DD-RSH-CAM's by our DFT code for the crystal's own cell, whose atoms were relaxed likewise, but on a k-mesh and with its symmetry kept. That widened the gap by 0.01 eV. DD-RSH-CAM's share of exact exchange falls from 100% at short range to 30% at long range, which is the inverse of the crystal's electronic permittivity, and is half way between at 0.3 Å.", "At each structure's end our DFT code searched for a lower electronic state, with the net spin free. The atoms were held in that search, so it can miss a state that is lower only once they have moved. For the states that count it found none more than 0.03 eV lower.", "With r²SCAN, VASP also relaxed the states that are stable or nearly so in a larger supercell, of 160 atoms whose images lie 13.1 Å apart, and corrected them likewise. That changed their energies by −0.01 eV at +1. DD-RSH-CAM wasn't run in that cell, and its energies at those charges are given the same changes. Any other charge takes the change of the nearest one that was repeated.", "As the Fermi level rises through the gap, the defect's charge goes from +1 to 0. (+1/0) is shallow: no deeper state of its electron was found, and a hydrogen-like model with a calculated band mass of 0.3 free-electron masses binds it by roughly 0.084 eV. No negative state was found to be stable in the gap.", "Counting from the valence-band top, the study from r²SCAN's energies, in HSE06's gap of 3.9 eV, has (+1/0) shallow, about 0.084 eV from the conduction-band bottom by a hydrogen-like model.", "At a charge of +1, it has 4 O at 1.78 Å, where Mg had 4 O at 1.97 Å.", "In DD-RSH-CAM some of the charge is in a band at a charge of 0, so that state is left out.", "The defect's own relaxation in DD-RSH-CAM gained 0.01 eV at +1.", "These further numbers aren't settled. A state at a charge of 0 isn't counted, since some of the charge is in a band. If it is counted, then by DD-RSH-CAM's own states, at +1 and 0, (+1/0) lies 0.05 eV below the conduction-band bottom. The energy of so spread an electron depends on the cell. At its one k-point, the perfect crystal's lowest empty level lies 0.90 eV above the conduction-band bottom, and the electron gains up to 0.57 eV by exchange with itself.", "A shallow level's depth isn't the hybrid's own, since the model takes the mass and permittivity that the study in r²SCAN used. In our tests on oxides of Zn, Cd or main-group metals, DD-RSH-CAM's gap was usually wider than the measured one, in nine of them by 0.7 eV on average. So this gap may be too wide, and levels may lie nearer one edge or both than is given."]}, "run_times": ["HSE06 single point, with a search for lower states, in our DFT code (64 atoms): 159 s on 8 vCPUs (AMD EPYC).", "HSE06 relaxation, with a search for lower states, in our DFT code, 3 runs (64 atoms): 133 to 250 s each on 8 vCPUs (AMD EPYC).", "HSE06 band edges of the host in our DFT code (8 atoms): 12 s on 16 vCPUs (AMD EPYC).", "HSE06 relaxation of the host's own cell in our DFT code (8 atoms): 16 s on 8 vCPUs (AMD EPYC).", "HSE06 band edges of the host in our DFT code (8 atoms): 24 s on 8 vCPUs (AMD EPYC).", "DD-RSH-CAM single point, with a search for lower states, in our DFT code (64 atoms): 240 s on 8 vCPUs (AMD EPYC).", "DD-RSH-CAM relaxation, with a search for lower states, in our DFT code, 3 runs (64 atoms): 191 to 1,016 s each on 8 vCPUs (AMD EPYC, Intel Xeon).", "DD-RSH-CAM band edges of the host in our DFT code (8 atoms): 14 s on 16 vCPUs (AMD EPYC).", "DD-RSH-CAM relaxation of the host's own cell in our DFT code (8 atoms): 81 s on 8 vCPUs (Intel Xeon).", "DD-RSH-CAM band edges of the host in our DFT code (8 atoms): 54 s on 8 vCPUs (Intel Xeon).", "HSE06 single point of a reference in our DFT code, 2 runs (1 to 2 atoms): 11 to 24 s each on 8 vCPUs (AMD EPYC).", "r²SCAN single point, with a search for lower states, in our DFT code, 2 runs (64 atoms): 29 to 35 s each on 8 vCPUs (AMD EPYC).", "r²SCAN single point of a reference in our DFT code, 2 runs (1 to 2 atoms): 3 to 4 s each on 8 vCPUs (AMD EPYC)."]}